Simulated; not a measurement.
{"what": "the O 1s and Zr 3d XPS lines at a defect", "defect": "La in place of Hf", "place": "2.8 Å from the electrode's outer plane at interface 1", "stack": "orthorhombic Hf₀.₅Zr₀.₅O₂ between TiN(111) electrodes with 5.6 more O per nm²", "model": "The clean cell has 374 atoms and an area of 160 Å², with sides of 15.2 and 10.5 Å. It repeats the electrode and the oxide with no vacuum, so it's a shorted capacitor with two interfaces, whose outer planes of metal are 18.1 Å apart. The electrode is 7 atomic planes of rock-salt TiN(111), ending in Ti. It's strained by +1.6% and +1.3% in the plane, to fit the oxide, which has r²SCAN's lattice. The oxide has 9 O atoms beyond its formula for each interface. Its interior is polarised across the layers, from interface 2 towards interface 1, and its planes of Hf and Zr alternate. From interface 1 to 2, its planes of 12 cations have 20, 24, 25, 24, 24, 24 and 21 O atoms before, between and after them. The oxide's first layer at interface 1 is polarised the other way, which makes a head-to-head wall about 5 Å in, with an extra O atom. The learned potential PET-MAD annealed its faces from 2200 K, with springs that kept the electrode whole and the layers from mixing. r²SCAN took the lowest of 3 such stacks, tried 14 local disturbances on it (none of the last round lowered it by over 0.06 eV), and relaxed its atoms and period. It is one model, and a real interface has many structures. The Zr atoms at the head-to-head wall can trap electrons, which then count in the charge state of a defect beside them.", "method": "XPS binding energies by ΔSCF in VASP 6.6.1, with plane waves to 420 eV and PAW potentials, in the meta-GGA r²SCAN, the meta-GGA LAK and the GGA PBEsol, each self-consistent. A binding energy is the total energy with one core electron taken from one atom, less the ground state's, with the atoms held. The valence electrons relax about the hole. The hole is spherical and has no spin, and the other core electrons are frozen, so there are no multiplets, spin–orbit splittings, satellites or widths. The structures were relaxed beforehand in our DFT code's r²SCAN. The runs have the one k-point (¼, ¼, 0), 0.2 eV of Gaussian smearing and no spin. The electron goes to the Fermi level, so the cell stays neutral. The hole's periodic images are removed by this study's own model of a Gaussian charge between grounded plates, with the oxide's calculated optical permittivity. The metal's electrons screen the hole, partly on its own atom, whose gain is counted in the bands within about 1 eV of the Fermi level. Holes are made only in the metal and within about 5.5 Å of it, since in so small a cell a further one and its images can pull the oxide's conduction band down to the Fermi level. The defect has the lowest form that a search found near its site, from starts that were built by rule or proposed by learned potentials. It's named as it was built, and its bonds show what it became. Only a few of the added and near atoms have a hole. Most near ones were picked for a bond to an added atom or for the largest change of their potential in our DFT code, so they aren't typical. The Fermi level sets its charge. Its own images are removed by that model too, with the static permittivity and a charge that is fitted to the far atoms' levels. The PAW files are Hf_sv_GW, La, N, O, Ti_sv and Zr_sv. Where mixing didn't settle, a run went on by direct minimisation, and any error from FEXCP is that first try's.", "known_errors": "Against measurements, this study's HSE06 values (r²SCAN's at metals) were off on average by 0.32 eV (28.4%) in 55 shifts of atoms at interfaces or defects (with the right sign in 50 of the 51 of 0.3 eV or more), 0.33 eV (12.1%) in 16 shifts between layers (with the right sign in 16 of the 16 of 0.3 eV or more) and 0.42 eV (42% of a typical shift of 1 eV) in 38 lines counted from another element's or from a metal's Fermi level. Our marks are 25% with nine right signs in ten for each of the first two groups, and 0.5 eV for the third. By those, the first misses. Without GeO₂'s values, whose miss led us to change Ge's PAW file, the first group was 0.29 eV (26.6%) off, and the first misses. 49 more measured values have no calculated one. A measured peak's assignment to a bonding is itself often inferred, and some were measured on another shell, as Ga's and Ge's 3d. Of the shifts in the first two groups, O's 12 were 0.50 eV (32.1%) off. As a test of the frozen core, HSE06's shifts between gas molecules were set against all-electron ΔSCF in PySCF: O 1s was, on average over 15 shifts, 0.02 eV (1%) off; Zr 3d was, in one shift, 0.09 eV (4%) too large. The oxide's binding energies include this model's interface dipole, and are probably too high: against 18 measurements, such stacks' barriers for electrons in our DFT code's HSE06 were 0.8 eV off on average (25%) with oxidised interfaces and 1.3 eV (42%) with stoichiometric ones, mostly too low. In r²SCAN, in two stacks on Ru, a 4 × 4 mesh of k-points lowered the metal's line by 0.12 to 0.13 eV, which can be most of a metal atom's shift, and six of the oxide's by up to 0.06 eV (6% of a shift of 1 eV). In four stacks, twice the area moved eight of the oxide's lines by −0.07 to +0.12 eV. It raised most those whose hole draws part of an electron into the oxide, as happens where the barrier is low. ", "notes": ["The oxide's first layer at interface 1 is polarised the other way, which makes a head-to-head wall about 5 Å in, with an extra O atom. The Zr atoms at the head-to-head wall can trap electrons, which then count in the charge state of a defect beside them.", "No value is given where the hole and its periodic images pull an empty level of the oxide down to the Fermi level, and so draw electrons from the metal, which sudden photoemission need not do. That is so in r²SCAN, LAK and PBEsol for Zr199 in the clean stack, Zr193 in the clean stack, Zr194 in the clean stack, O186 in the clean stack, O174 in the clean stack, Zr198 in the clean stack, O186 with the defect and Zr198 with the defect.", "No hole was made on La, as in tests that pulled its empty 4f shell under the filled levels, and didn't converge."], "conventions": "A shift is positive where the binding energy is higher, and counts from a layer's mean line in the clean stack: O 1s and Zr 3d from that of the orthorhombic Hf₀.₅Zr₀.₅O₂. A mean line is that of the layer's regular inner atoms, with their mean initial state and the mean screening of up to three of them. In the oxide they are those 3 to 5.5 Å from the metal, which screens them more than it would a thick film, and so unevenly that this zero is uncertain by a few tenths of an eV. A shift's initial-state part is that of the core's Kohn–Sham level in the ground state, and its final-state part is the rest, which comes from how the hole is screened. Each binding energy is calculated as a difference from the same line in a gas, and put on an absolute scale by the measured O 1s at 539.9 eV in H₂O (as given in Huang, J. Chem. Theory Comput., 20, 7990, 2024). A shift uses no measured value. Bader charges are our DFT code's, in r²SCAN, without the hole. Atoms keep their numbers in the clean stack. A depth counts from the plane that divides two layers, which an interface's own atoms can lie on either side of. Added atoms follow the last. A change is an atom's binding energy with the defect, less its own in the clean stack. Places in Å count from the defect's centre, with z across the layers.", "mean_lines_of_the_clean_stack": [{"line": "Zr 3d", "layer": "orthorhombic Hf₀.₅Zr₀.₅O₂", "inner_atoms": 12, "of_which_a_hole_counts_in_the_mean": 0, "shift_eV": "the zero", "standard_deviation_of_their_initial_state_shifts_in_PBEsol_eV": 0.15}, {"line": "O 1s", "layer": "orthorhombic Hf₀.₅Zr₀.₅O₂", "inner_atoms": 49, "of_which_a_hole_counts_in_the_mean": 1, "shift_eV": "the zero", "O 1s binding energy from the Fermi level, eV": {"r²SCAN": 531.78, "LAK": 531.75, "PBEsol": 531.77}, "standard_deviation_of_their_initial_state_shifts_in_PBEsol_eV": 0.37, "part of the line that is screening by the other layers, in the continuum model, eV": -0.31}], "the_same_atoms_in_the_clean_stack": [{"atom": "O186", "place": "3.7 Å into the orthorhombic Hf₀.₅Zr₀.₅O₂ from the electrode's outer plane at interface 1", "bonds_angstrom": {"Hf163": 2.068, "Zr198": 2.198, "Hf161": 2.248, "Zr197": 2.281}, "bader_charge": -1.39}, {"atom": "Zr198", "place": "5.3 Å into the orthorhombic Hf₀.₅Zr₀.₅O₂ from the electrode's outer plane at interface 1", "bonds_angstrom": {"O222": 2.038, "O172": 2.117, "O211": 2.128, "O186": 2.198, "O185": 2.242, "O207": 2.375, "O221": 2.398}, "bader_charge": 2.48}], "with_the_defect": [{"place": "2.8 Å into the orthorhombic Hf₀.₅Zr₀.₅O₂ from the electrode's outer plane at interface 1", "new_bonds_angstrom": {"O150–La375": 2.49, "O165–La375": 2.34, "O167–La375": 2.38, "O185–La375": 2.45, "O186–La375": 2.39, "O362–La375": 2.7, "O365–La375": 2.23}, "atoms_with_a_hole": [{"atom": "O186", "which": "bonded to the added La", "place": "3.9 Å into the orthorhombic Hf₀.₅Zr₀.₅O₂ from the electrode's outer plane at interface 1", "bonds_angstrom": {"Zr198": 2.123, "Hf161": 2.134, "Zr197": 2.216, "La375": 2.394}, "bader_charge": -1.38}, {"atom": "Zr198", "which": "3.4 Å from the defect's centre", "place": "5.4 Å into the orthorhombic Hf₀.₅Zr₀.₅O₂ from the electrode's outer plane at interface 1", "bonds_angstrom": {"O222": 2.052, "O186": 2.123, "O211": 2.128, "O172": 2.151, "O185": 2.217, "O207": 2.323, "O221": 2.482}, "bader_charge": 2.42}], "near_atoms_angstrom": {"La375": [0.0, 0.0, 0.0], "O365": [0.14, -1.33, -1.79], "O165": [1.53, 1.35, 1.15], "O167": [1.56, -1.56, 0.91], "O186": [-1.39, -1.61, 1.09], "O185": [-1.21, 1.44, 1.57], "O150": [-1.4, 1.41, -1.51], "O362": [1.68, 1.48, -1.52], "Ti136": [0.13, 0.55, -2.92], "Zr198": [-2.14, -0.3, 2.58], "Hf162": [-2.56, 2.22, 0.03], "Zr190": [2.47, -0.12, 2.33], "Zr197": [0.24, -2.56, 2.25], "O172": [-3.3, 0.5, 0.95], "Zr199": [0.28, 2.68, 2.29], "O360": [-2.99, -1.42, -1.39], "Hf154": [2.87, 2.4, -0.06]}, "PBEsol's initial-state changes of the near atoms' lines, with no hole, eV": {"O365 1s": -0.32, "O165 1s": -0.25, "O167 1s": -0.33, "O186 1s": -0.39, "O185 1s": -0.28, "O150 1s": -0.16, "O362 1s": -0.01, "Ti136 2p": -0.19, "Zr198 3d": -0.29, "Hf162 4f": -0.08, "Zr190 3d": -0.07, "Zr197 3d": -0.15, "O172 1s": -0.11, "Zr199 3d": -0.26, "O360 1s": -0.09, "Hf154 4f": -0.03}}], "median minutes for one hole on 32 CPUs, with each functional starting from the last one's orbitals": {"PBEsol": 24.4, "r²SCAN": 27.1, "LAK": 19.7}, "run_times": ["single points of the ground state in VASP, in PBEsol, then r²SCAN, then LAK, 2 runs (374 atoms): 4,175 to 4,543 s each on 32 vCPUs (AMD EPYC).", "single points with a core hole in VASP, in PBEsol, then r²SCAN, then LAK, 9 runs (374 atoms): 2,687 to 10,112 s each on 32 vCPUs (AMD EPYC, Intel Xeon)."]}